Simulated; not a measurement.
{"formula": "RbEu2Br5", "space_group": "I4/mcm", "property": "phonon spectrum", "method": {"name": "harmonic phonons by finite displacements in r²SCAN+rVV10", "program": "The DFT code for the forces and phonopy 4.13 for the interpolation, with our own scripts for the force constants and sums", "known_error": "In our tests of r²SCAN on magnetic insulators, mostly with a U, the highest optical frequency at Γ, without any longitudinal shift, was typically 1% from the measured one and at worst 35% (17 crystals), and the entropy, which lacks the spins' part, up to 22% too low (4)."}, "notes": ["The force constants are from frozen waves at 4 distinct wavevectors, on a superlattice that is at least 16 Å across.", "The LO–TO splitting is from Born charges and ε∞ found by perturbation theory with PBEsol+U, on the crystal as relaxed in PBEsol+U, with a U of 8.8 eV on Eu, so the longitudinal modes and the highest frequency are less sure than the rest.", "The optical frequencies at Γ are without the shift of the longitudinal modes.", "The sums over the modes are given whether or not the crystal survives to each temperature, and leave out anharmonicity, thermal expansion and the spins' part.", "An instability between the calculated wavevectors could be missed, as could a weak one to a uniform strain.", "The Debye temperature is that of a Debye spectrum with the same mean frequency, and can lie far from the usual one, which rests on the sound waves.", "The dispersion's lines are in the reciprocal axes of the conventional cell, and run from Γ up to the wave that doubles the primitive cell. A point with * is interpolated, which is least sure for the lowest branches, and can make a real mode imaginary. At ζ = 0 the longitudinal modes have their shift for that direction.", "Wavevectors q are in the reciprocal axes of the conventional cell.", "The remaining notes are on the crystal's structure and ground state.", "r²SCAN can make the volume of a compound of divalent Eu 5% too small.", "r²SCAN puts europium's filled 4f states too high, so the real gap may be much wider than r²SCAN's.", "r²SCAN+rVV10 can choose the wrong magnetic order, or give one to a crystal that really has none."], "caution": "The crystal's structure or ground state is in some doubt; see the notes after the results.", "structure": {"cell": {"a": 8.39, "c": 14.215}, "sites": [["Rb", "4a", 0, 0, 0.25], ["Eu", "8h", 0.1556, 0.6556, 0], ["Br", "4c", 0, 0, 0], ["Br", "16l", 0.1486, 0.6486, 0.3655]], "relaxed_in": "r²SCAN+rVV10", "starting_structure": "a calculated one from the Open Quantum Materials Database"}, "values": {"has_imaginary_modes": false, "highest_frequency_cm-1": 158, "optical_frequencies_at_gamma_cm-1": [44, 44, 53, 57, 59, 59, 63, 65, 65, 70, 70, 70, 72, 76, 78, 78, 79, 79, 85, 88, 90, 90, 90, 90, 90, 91, 96, 96, 96, 108, 108, 108, 111, 118, 118, 118, 120, 130, 130, 135, 138, 138, 140, 143, 152], "highest_longitudinal_frequency_at_gamma_cm-1": 153, "frequencies_at_zone_boundary_cm-1": {"q = (0, 0, 1)": [25, 25, 37, 46, 48, 48, 54, 54, 57, 57, 58, 62, 68, 68, 70, 74, 74, 78, 80, 80, 81, 84, 87, 88, 89, 90, 90, 91, 93, 97, 100, 100, 110, 110, 112, 115, 116, 116, 117, 123, 131, 131, 132, 138, 138, 140, 155, 156], "q = (1/2, 0, 1/2)": [28, 28, 42, 42, 52, 52, 56, 56, 59, 59, 62, 62, 66, 66, 68, 68, 74, 74, 76, 76, 78, 78, 84, 84, 86, 86, 95, 95, 99, 99, 103, 103, 110, 110, 112, 112, 121, 121, 124, 124, 131, 131, 138, 138, 141, 141, 150, 150], "q = (1/2, 1/2, 0)": [34, 35, 39, 40, 45, 48, 49, 49, 53, 62, 64, 65, 66, 67, 71, 72, 73, 75, 77, 78, 79, 80, 82, 83, 85, 89, 94, 96, 99, 102, 105, 107, 109, 110, 114, 118, 118, 119, 123, 126, 128, 128, 130, 135, 135, 140, 153, 158]}, "dispersion_cm-1": {"(ζ, 0, 0)": {"ζ = 0": [0, 0, 0, 44, 44, 53, 57, 59, 59, 63, 65, 65, 70, 71, 72, 72, 76, 78, 78, 79, 81, 85, 88, 90, 90, 90, 90, 90, 91, 96, 96, 102, 108, 108, 111, 118, 118, 118, 120, 129, 130, 134, 135, 138, 140, 143, 152, 153], "ζ = 1/2*": [28, 29, 38, 46, 51, 54, 54, 54, 59, 61, 62, 64, 64, 68, 68, 69, 73, 73, 75, 76, 77, 78, 84, 85, 86, 86, 95, 97, 99, 100, 102, 106, 107, 109, 111, 114, 120, 122, 124, 124, 128, 133, 135, 141, 141, 142, 146, 153], "ζ = 1": [25, 25, 37, 46, 48, 48, 54, 54, 57, 57, 58, 62, 68, 68, 70, 74, 74, 78, 80, 80, 81, 84, 87, 88, 89, 90, 90, 91, 93, 97, 100, 100, 110, 110, 112, 115, 116, 116, 117, 123, 131, 131, 132, 138, 138, 140, 155, 156]}, "(ζ, ζ, 0)": {"ζ = 0": [0, 0, 0, 44, 44, 53, 57, 59, 59, 63, 65, 65, 70, 71, 72, 72, 76, 78, 78, 79, 81, 85, 88, 90, 90, 90, 90, 90, 91, 96, 96, 102, 108, 108, 111, 118, 118, 118, 120, 129, 130, 134, 135, 138, 140, 143, 152, 153], "ζ = 1/4*": [21, 21, 37, 42, 44, 55, 56, 57, 58, 59, 63, 64, 66, 68, 68, 70, 72, 74, 79, 79, 80, 81, 82, 86, 88, 89, 90, 94, 94, 101, 105, 106, 107, 108, 115, 118, 119, 119, 121, 125, 130, 133, 136, 137, 137, 139, 152, 155], "ζ = 1/2": [34, 35, 39, 40, 45, 48, 49, 49, 53, 62, 64, 65, 66, 67, 71, 72, 73, 75, 77, 78, 79, 80, 82, 83, 85, 89, 94, 96, 99, 102, 105, 107, 109, 110, 114, 118, 118, 119, 123, 126, 128, 128, 130, 135, 135, 140, 153, 158]}, "(0, 0, ζ)": {"ζ = 0": [0, 0, 0, 44, 44, 53, 57, 59, 59, 63, 65, 65, 70, 71, 71, 76, 77, 78, 78, 79, 79, 85, 88, 90, 90, 90, 90, 90, 94, 96, 96, 96, 108, 108, 111, 118, 118, 118, 120, 123, 130, 130, 135, 138, 138, 143, 152, 152], "ζ = 1/2*": [17, 17, 25, 46, 46, 49, 57, 57, 58, 61, 61, 62, 70, 71, 71, 77, 77, 77, 78, 78, 79, 84, 89, 89, 89, 89, 90, 91, 91, 95, 99, 99, 109, 109, 112, 117, 117, 118, 118, 123, 130, 130, 133, 138, 138, 142, 154, 154], "ζ = 1": [25, 25, 37, 46, 48, 48, 54, 54, 57, 57, 58, 62, 68, 68, 70, 74, 74, 78, 80, 80, 81, 84, 87, 88, 89, 90, 90, 91, 93, 97, 100, 100, 110, 110, 112, 115, 116, 116, 117, 123, 131, 131, 132, 138, 138, 140, 155, 156]}}, "density_of_states": {"bin_width_cm-1": 10, "percent_of_modes": [0, 0, 2, 4, 4, 9, 12, 13, 10, 7, 8, 9, 7, 8, 3, 4]}, "mean_frequency_cm-1": 90, "mean_frequency_by_element_cm-1": {"Rb": 67, "Eu": 82, "Br": 98}, "debye_temperature_of_the_mean_frequency_K": 172, "widest_gap_cm-1": 0, "zero_point_energy_meV_per_atom": 16.7, "vibrational_free_energy_meV_per_atom": {"50 K": 15, "100 K": 6, "200 K": -26, "298 K": -70, "600 K": -251, "1000 K": -550}, "vibrational_entropy_J_per_K_mol_atoms": {"50 K": 9.6, "100 K": 22.4, "200 K": 38.4, "298 K": 48.1, "600 K": 65.3, "1000 K": 78.1}, "isochoric_heat_capacity_J_per_K_mol_atoms": {"50 K": 14.9, "100 K": 21.5, "200 K": 24.0, "298 K": 24.5, "600 K": 24.8, "1000 K": 24.9}, "isochoric_specific_heat_at_298_K_J_per_g_K": 0.249, "mean_on_site_force_constant_N_per_m": {"Rb": 24, "Eu": 71, "Br": 49}, "rms_displacement_along_one_axis_at_298_K_Å": {"Rb": 0.159, "Eu": 0.124, "Br": 0.134}, "rms_displacement_along_one_axis_at_0_K_Å": {"Rb": 0.057, "Eu": 0.041, "Br": 0.051}, "rms_displacement_by_axis_at_298_K_Å": {"Rb": {"c": 0.144, "perpendicular to c": 0.167}, "Eu": {"c": 0.147, "perpendicular to c": 0.112}, "Br": {"c": 0.139, "perpendicular to c": 0.131}}}, "ground_state": {"method": "r²SCAN+rVV10", "program": "dft", "energy_above_hull_meV_per_atom": 18, "magnetic_order": "ferromagnetic", "kind_of_order_is_decided_in_this_method": false}, "notes_on_the_results": {"notes": ["The zone's boundary is listed only where a wave doubles the cell. The softest mode there has 51% of its kinetic energy on Br and 49% on Eu, and moves the atoms mostly perpendicular to c.", "The spectrum has no gap wider than 6 cm⁻¹.", "The forces are those of its calculated ferromagnetic order at 0 K.", "The remaining notes are on the crystal's structure and ground state.", "The crystal lies 18 meV per atom above another structure of this formula, one built by analogy with a form of RbSr₂Br₅, in space group P2_1/c.", "The magnetic order is undecided, since the lowest states are too close to rank with confidence."]}, "run_times": {"this_property": ["r²SCAN+rVV10 single point, 36 runs (spin-polarised): from 23 s (16 atoms, 4×4×4 k-mesh) to 3.1 min (32 atoms, 32 k-points) on 16 vCPUs (Intel Xeon), summing to 67 min.", "PBEsol+U single point, 2 runs (16 atoms, spin-polarised): 20 s (3×3×3 k-mesh) and 48 s (75 k-points) on 4 vCPUs (Intel Xeon).", "PBEsol+U relaxation (16 atoms, 3×3×3 k-mesh, spin-polarised, 5 steps): 56 s on 4 vCPUs (Intel Xeon).", "PBEsol+U single point with band energies (16 atoms, 75 k-points, bands at 38 k-points, spin-polarised): 25 s on 16 vCPUs (Intel Xeon).", "PBEsol+U single point with band energies (16 atoms, 75 k-points, bands at 12 k-points, spin-polarised): 49 s on 4 vCPUs (Intel Xeon).", "PBEsol+U DFPT permittivity and Born charges with their ground state (16 atoms, 16 k-points, further k-points of its own for the field's response, spin-polarised): 21 s on 16 vCPUs (Intel Xeon).", "phonopy, phonon spectrum and thermal properties from given force constants (16 atoms): 4 s on 4 vCPUs (Intel Xeon).", "phonopy, phonon density of states from given force constants (16 atoms): 2 s on 4 vCPUs (Intel Xeon).", "phonopy, phonon dispersion from given force constants (16 atoms): 2 s on 4 vCPUs (Intel Xeon).", "Together these used 18 vCPU-hours."]}}